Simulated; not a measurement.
{"formula": "K4BeP2", "space_group": "R-3m", "property": "point defect", "of": {"defect": "Cu on Be's site"}, "method": {"name": "HSE06 supercell at one k-point, with the atoms held where r²SCAN+rVV10 left them after a search in PBEsol, and corrected for its size", "program": "VASP 6.6.1, with our DFT code for the band gap and the permittivities, and pydefect 0.10.1 for the correction", "known_error": "Twelve levels of V to Ni in five semiconductors, none an oxide or halide, lay 0.2 eV too near the valence band on average and up to 0.75; it binds localised holes less deeply than our study in r²SCAN, by up to 2 eV in the widest gaps."}, "notes": ["Charges from +1 to −3 were calculated, in a supercell of 56 atoms whose images lie 11.1 Å apart. There, at one mean-value k-point, away from Γ, VASP relaxed twelve defect structures with PBEsol, and then, with r²SCAN+rVV10, the best at each charge that the defect held. A relaxation stops, often at its first step in the second functional, once it is predicted to gain under 4 meV more in the first or 8 meV in the second, and that gain is counted. One that runs out of steps may have up to 50 meV left. The size correction (after Kumagai and Oba) uses a static permittivity of 6.4 to 10.0 by axis.", "VASP then ran HSE06 on four of the defect's structures and on the perfect cell, with the atoms held. Those are the states that were stable in r²SCAN or might become so, with any other spin that lay lowest in PBEsol but that neither of the two could hold, and the hybrid hasn't tested any other charge. The valence-band top is the perfect cell's highest level, moved by r²SCAN's step from its k-point to the true top, and the gap of 1.9 eV is HSE06's by our DFT code.", "Where Cu has a partly filled d or f shell, its levels are less sure, since its structures and spins come from semilocal functionals, and a hybrid too can misplace such a shell.", "Each charge's spin was chosen at a k-point that splits degenerate levels, and in PBEsol unless another came close there, so a higher one may be the true one. Only the nearest neighbours are listed, so longer bonds may be left out.", "The remaining notes are on the crystal's structure and ground state.", "The gap in r²SCAN+rVV10 is typically 20 to 30% too narrow, by our tests."], "caution": "Some of these results are doubtful; see the notes after them.", "values": {"host_band_gap_eV": 1.89, "stable_charges": [1, 0, -1], "further_charges_may_be_stable": true, "transition_levels": [{"charges": "+1/0", "above_valence_band_eV": 0.01, "below_conduction_band_eV": 1.88}, {"charges": "0/-1", "above_valence_band_eV": 1.11, "below_conduction_band_eV": 0.78}]}, "structure": {"cell": {"a": 5.529, "c": 25.056}, "sites": [["K", "6c", 0, 0, 0.2085], ["K", "6c", 0, 0, 0.3761], ["Be", "3a", 0, 0, 0], ["P", "6c", 0, 0, 0.0791]], "relaxed_in": "r²SCAN+rVV10", "starting_structure": "a measured one from the Crystallography Open Database"}, "ground_state": {"method": "r²SCAN+rVV10", "program": "our DFT code", "energy_above_hull_meV_per_atom": 0, "magnetic_order": "none"}, "notes_on_the_results": {"notes": ["As the Fermi level rises through the gap, the defect's charge goes from +1 to 0, then −1. (+1/0) lies 0.01 eV above the valence-band top and 1.88 eV below the conduction-band bottom. (0/−1) lies 1.11 eV above the valence-band top and 0.78 eV below the conduction-band bottom.", "Counting from the valence-band top, the study from r²SCAN+rVV10's energies, in the same gap, has (0/−1) at 1.52 eV. That study's energy at a charge of 0 isn't plain r²SCAN's, whose self-interaction tends to spread a carrier. The trapped hole's energy is taken from its orbital, as calculated in the same structure without that carrier.", "At a charge of −1, it has 2 P at 2.17 Å, where Be had 2 P at 1.98 Å. At a charge of 0, with one unpaired electron and 83% of the atoms' spin on two P and one Cu, it has 2 P at 2.13 Å, where Be had 2 P at 1.98 Å. At a charge of +1, with two unpaired electrons and 81% of the atoms' spin on two P and one Cu, it has 2 P at 2.11 Å, where Be had 2 P at 1.98 Å.", "With self-interaction taken out, the study in r²SCAN traps a hole 1.52 eV from the valence-band top, at a charge of 0. Methods can differ by half an eV or more on such a carrier, even on one structure.", "No starting structure put a second hole into the first one's distortion, so a state with two may lie lower than any here, which would deepen its level or add one.", "The level (+1/0) lies so near the valence-band top that the charge +1 may not be stable."]}, "run_times": {"this_property": ["Our DFT code, r²SCAN single point, 2 runs (7 atoms): 3 s (49 k-points) and 6 s (196 k-points) on 4 vCPUs (AMD EPYC).", "Our DFT code, r²SCAN single point with band energies, 2 runs (7 atoms, 49 k-points): 3 s (bands at 9 k-points) and 7 s (bands at 36 k-points) on 4 vCPUs (AMD EPYC).", "Our DFT code, HSE06 single point with band energies (7 atoms, 49 k-points, bands at 1 k-point): 20 s on 16 vCPUs (Intel Xeon).", "Our DFT code, r²SCAN single point with band energies (7 atoms, 108 k-points, bands at 4 k-points): 5 s on 4 vCPUs (Intel Xeon).", "Our DFT code, r²SCAN DFPT Γ-point phonons, permittivity and Born charges with their ground state (7 atoms, 108 k-points, further k-points of its own for the field's response): 24 s on 16 vCPUs (Intel Xeon).", "pydefect, finite-size charge corrections, 19 runs: 2 to 3 s each on 4 vCPUs, summing to 40 s.", "Its runs, timed or not, include those on the perfect crystal, and the semilocal search for the defect's structures."]}}